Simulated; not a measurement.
{"formula": "Y6Sb3PSe2", "space_group": "C2/m", "property": "Bader charges", "method": {"name": "r²SCAN+rVV10, with Bader's analysis of the density", "program": "our DFT code", "known_error": "In our tests on over 100 crystals, our DFT code's and VASP's mean charges of an element differed by 0.01 e in the median, and by about 0.3 e at most, in perchlorates, where our DFT code's match a calculation with all the electrons."}, "notes": ["A Bader charge is not an oxidation state: in a salt it's usually smaller, and in an alloy it also counts how the atoms share the space.", "Our own script averages the atoms' charges, and gives any maximum of the density on a bond between two like atoms of a non-metal or metalloid to those atoms.", "Electrons between the atoms, as in an electride, count as an atom's unless the density has a maximum there.", "The values leave out spin–orbit coupling."], "values": {"mean_charges_e": {"Y": 1.75, "Sb": -1.78, "P": -2.04, "Se": -1.55}, "mean_basin_volumes_Å3": {"Y": 16.3, "Sb": 39.9, "P": 32.9, "Se": 33.1}}, "structure": {"cell": {"a": 18.358, "b": 4.201, "c": 8.431, "beta": 103.29}, "sites": [["Y", "4i", 0.1578, 0, 0.584], ["Y", "4i", 0.1673, 0, 0.0792], ["Y", "4i", 0.4998, 0, 0.2688], ["Sb", "2a", 0, 0, 0], ["Sb", "4i", 0.33, 0, 0.6656], ["P", "2c", 0, 0, 0.5], ["Se", "4i", 0.3333, 0, 0.1653]], "relaxed_in": "r²SCAN+rVV10", "starting_structure": "a calculated one from the Alexandria database"}, "ground_state": {"method": "r²SCAN+rVV10", "program": "our DFT code", "energy_above_hull_meV_per_atom": 35, "magnetic_order": "none"}, "run_times": {"this_property": ["Our DFT code, r²SCAN+rVV10 single point with Bader charges (12 atoms, 288 k-points): 19 s on 16 vCPUs (AMD EPYC)."]}}